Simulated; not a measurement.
{"formula": "Ga2O3", "space_group": "C2/m", "property": "a dopant's or impurity's charge states, levels and formation energy", "of": {"defect": "Fe on Ga's site", "site": ["Ga", "4i", 0.3413, 0, 0.1856]}, "series": ["Guests on Ga's site in Ga2O3 (C2/m)", "Fe on Ga's site in different crystals"], "results": {"r²SCAN": {"method": {"name": "r²SCAN supercell at one k-point, searched from several starting structures in PBEsol, corrected for its size, and set against HSE06's band edges, with the energies of the states that are stable or nearly so from a larger supercell of 160 atoms", "program": "VASP 6.6.1 for the supercells and the alignment of the band edges, and our DFT code for the host's permittivities, gap in HSE06 and competing phases, with our own scripts for the search, the relaxations and the size correction", "known_error": "As it's run here, against 45 measured levels of 3d metals on a site (19 in Si or Ge), this method was 0.21 eV off on average, or 17% of the gap (101% at worst), and mostly too high, where guessing mid-gap is 24% off. Any that it didn't find in the gap (8) count as at its edge. That missed our pass mark, since it often mistook the change from one guest to another. As it's run here, 30 levels of 3d metals were 0.19 eV from measured ones on average, or 22% of their mean depth, and mostly too high. Any that it didn't find in the gap (1) count as at its edge. The tests of the method as it's run here weren't blind: the calculation, and our rules for which values count, were refined after results on those cases had been seen, though nothing was fitted to them. With earlier builds and no larger supercell, a blind test passed our mark on 28 levels of Ti to Cu, nearly all in tetrahedral semiconductors, whose depths were 0.18 eV from measured ones on average (21% of the mean depth), though both in gaps of over 3.5 eV were 0.8 eV too high. Formation energies were checked only for 8 interstitial 3d metals in Si, and were 0.43 eV (16%) from measured ones on average, and mostly too low.", "formation_energies": "They are VASP's, all lowered by 0.06 eV, which is our DFT code's difference from it on single points at a charge of 0, each with its own elements. That is because VASP's PAW files here are lighter. At a charge of +2 the shifted energy still lies about 0.16 eV above our DFT code's."}, "values": {"host_band_gap_in_HSE06_eV": 4.2, "stable_charges": [2, 1, 0, -1], "further_charges_may_be_stable": true, "transition_levels": [{"charges": "+2/+1", "above_valence_band_eV": 0.82, "below_conduction_band_eV": 3.38}, {"charges": "+1/0", "above_valence_band_eV": 1.37, "below_conduction_band_eV": 2.83}, {"charges": "0/-1", "above_valence_band_eV": 4.0, "below_conduction_band_eV": 0.19}], "formation_energy_with_fermi_level_at_valence_band_top_eV": {"+2": -1.9, "+1": -1.08, "0": 0.28, "-1": 4.29}, "formation_energy_with_fermi_level_in_mid_gap_eV": 0.28, "growth_for_these_energies": {"favours_the_defect": "most", "chemical_potentials_from_elements_at_0_K_eV": {"Fe": -2.59, "Ga": -3.57}, "in_equilibrium_with": ["solid Fe₂O₃ from the Materials Project"]}, "unpaired_electrons": {"+2": 3, "+1": null, "0": 5, "-1": 4}, "capture_of_a_carrier": {"charge_before": 2, "captures": "electron", "zero_phonon_line_eV": 3.38, "relaxation_energy_eV": 0.61, "mean_phonon_energy_meV": 70, "huang_rhys_factor": 8.7, "classical_barrier_to_nonradiative_capture_eV": 3.12, "emission_peak_if_radiative_eV": 2.76, "emission_width_at_300_K_eV": 0.52}}, "bader_charges": {"method": "Bader's partition of r²SCAN's density in our DFT code, on VASP's structures and spins, in units of e. They are usually much smaller than formal charges.", "by_the_cell's_charge": {"+2": {"guest": 1.99, "atom_that_it_replaces": 2.03, "nearest_neighbours": [{"element": "O", "count": 6, "mean_charge": -1.14, "in_the_perfect_crystal": -1.33}]}, "+1": {"guest": 1.85, "atom_that_it_replaces": 2.03, "nearest_neighbours": [{"element": "O", "count": 6, "mean_charge": -1.2, "in_the_perfect_crystal": -1.33}]}, "0": {"guest": 1.9, "atom_that_it_replaces": 2.03, "nearest_neighbours": [{"element": "O", "count": 6, "mean_charge": -1.31, "in_the_perfect_crystal": -1.33}]}, "−1": {"guest": 1.46, "atom_that_it_replaces": 2.03, "nearest_neighbours": [{"element": "O", "count": 6, "mean_charge": -1.33, "in_the_perfect_crystal": -1.33}]}}}, "second_code": {"method": "Our DFT code repeated the stable states in r²SCAN as single points on VASP's structures and spins, with its own PAW files and its own energies of the elements. It then searched each for a lower electronic state, with the spin free and the atoms held. The structures, the band edges, any change in a larger supercell and any hydrogen-like estimate are taken from the first calculation, so those aren't checked.", "levels_above_valence_band": {"(+2/+1)": {"VASP_eV": 0.82, "dft_eV": 0.88, "difference_as_percent_of_the_gap": 1.5}, "(+1/0)": {"VASP_eV": 1.37, "dft_eV": 1.46, "difference_as_percent_of_the_gap": 2.3}, "(0/−1)": {"VASP_eV": 4.0, "dft_eV": 4.05, "difference_as_percent_of_the_gap": 1.1}}, "formation_energy_from_the_elements_in_mid_gap": {"VASP_eV": 1.33, "dft_eV": 1.26, "difference_as_percent": -4.8}, "search_by_charge": {"+2": "It found no state more than 0.05 eV lower.", "+1": "It found no state more than 0.05 eV lower.", "0": "It found no state more than 0.05 eV lower.", "−1": "It found no state more than 0.05 eV lower."}}}, "HSE06": {"method": {"name": "HSE06 supercell at one k-point, with the atoms relaxed from where r²SCAN left them after a search in PBEsol, and also from where the other hybrid did, and corrected for its size, with r²SCAN's changes of energy in a larger supercell of 160 atoms", "program": "Our DFT code, after the semilocal runs in VASP 6.6.1, with our own scripts for the search, the relaxations and the size correction", "known_error": "As it's run here, against 45 measured levels of 3d metals on a site (19 in Si or Ge), this method was 0.18 eV off on average, or 16% of the gap (101% at worst), where guessing mid-gap is 24% off. Any that it didn't find in the gap (7) count as at its edge. That missed our pass mark, since it often mistook the change from one guest to another. As it's run here, 30 levels of 3d metals were 0.18 eV from measured ones on average, or 21% of their mean depth. Any that it didn't find in the gap (5) count as at its edge. The tests of the method as it's run here weren't blind: the calculation, and our rules for which values count, were refined after results on those cases had been seen, though nothing was fitted to them."}, "values": {"host_band_gap_eV": 4.21, "stable_charges": [2, 1, 0, -1], "further_charges_may_be_stable": true, "transition_levels": [{"charges": "+2/+1", "above_valence_band_eV": 0.24, "below_conduction_band_eV": 3.96}, {"charges": "+1/0", "above_valence_band_eV": 0.64, "below_conduction_band_eV": 3.57}, {"charges": "0/-1", "above_valence_band_eV": 3.75, "below_conduction_band_eV": 0.45}], "capture_of_a_carrier": {"charge_before": -1, "captures": "hole", "zero_phonon_line_eV": 3.75, "relaxation_energy_eV": 0.97, "mean_phonon_energy_meV": 71, "huang_rhys_factor": 13.5, "classical_barrier_to_nonradiative_capture_eV": 2.01, "emission_peak_if_radiative_eV": 2.79, "emission_width_at_300_K_eV": 0.66}}}, "DD-RSH-CAM": {"method": {"name": "DD-RSH-CAM supercell at one k-point, with the atoms relaxed from where r²SCAN left them after a search in PBEsol, and also from where the other hybrid did, and corrected for its size, with r²SCAN's changes of energy in a larger supercell of 160 atoms", "program": "Our DFT code, after the semilocal runs in VASP 6.6.1, with our own scripts for the search, the relaxations and the size correction", "known_error": "As it's run here, against 42 measured levels of 3d metals on a site (19 in Si or Ge), this method was 0.23 eV off on average, or 19% of the gap (89% at worst), where guessing mid-gap is 24% off. Any that it didn't find in the gap (7) count as at its edge. That missed our pass mark, since it often mistook the change from one guest to another. It gave no value for 3 more. As it's run here, 27 levels of 3d metals were 0.44 eV from measured ones on average, or 51% of their mean depth. We count that as a miss. Any that it didn't find in the gap (7) count as at its edge. It gave no value for 3 more, which may be the harder ones. The tests of the method as it's run here weren't blind: the calculation, and our rules for which values count, were refined after results on those cases had been seen, though nothing was fitted to them."}, "values": {"host_band_gap_eV": 5.72, "stable_charges": [2, 0, -1], "further_charges_may_be_stable": true, "transition_levels": [{"charges": "+2/0", "above_valence_band_eV": 1.3, "below_conduction_band_eV": 4.42}, {"charges": "0/-1", "above_valence_band_eV": 5.22, "below_conduction_band_eV": 0.5}]}}}, "agreement": "The functionals r²SCAN, HSE06 and DD-RSH-CAM agree that this defect can turn positive (a donor level) or negative (an acceptor level), but not on its charges: in r²SCAN and HSE06 it is stable at a charge of +2, +1, 0 and −1; in DD-RSH-CAM at +2, 0 and −1. A level counts here however deep it is, and needn't dope the crystal. Further charges may be stable in each. Of the levels that can be compared, (+1/0) differs most: r²SCAN and HSE06 put it 33% and 15% of the way up their gaps, and differ by 18% of the gap. These results aren't independent: the hybrids start from r²SCAN's structures and spins, or from each other's, and try no other charge, and r²SCAN takes HSE06's band edges. At a charge of +3 their spins differ, with a net moment of 0 μB in r²SCAN, 2 μB in HSE06 and 8 μB in DD-RSH-CAM. At a charge of +2 their spins differ, with a net moment of 3 μB in r²SCAN, 3 μB in HSE06 and 7 μB in DD-RSH-CAM. At a charge of +1 their spins differ, with a net moment of 2 μB in r²SCAN, 2 μB in HSE06 and 4 μB in DD-RSH-CAM.", "formation_energy_from_the_elements_in_mid_gap": {"about": "The guest comes from its element at 0 K, and any atom that it replaces returns to its own, so no compound limits their chemical potentials. The Fermi level is in the middle of HSE06's gap, and each method has its own lowest charge there. The elements have r²SCAN's structures and magnetic orders in each method, but for weak moments and moves worth under 0.05 eV, and any change that r²SCAN found in a larger supercell is added in each. Unless it's noted otherwise, the r²SCAN and rev-vdW-DF2 values are VASP's, shifted by our DFT code's difference from it on single points in r²SCAN. The HSE06 value comes from the same code and supercells as its levels, with no dispersion forces. The rev-vdW-DF2 value comes from single points in VASP on r²SCAN's structures and spins, at each charge within 0.5 eV of the lowest in r²SCAN. HSE06's and rev-vdW-DF2's formation energies haven't been checked against measurements. HSE06's value rests on elemental Fe, and a hybrid is poorly suited to a magnetic metal.", "r²SCAN": {"program": "VASP, shifted towards our DFT code", "charge": 0, "energy_eV": 1.26}, "HSE06": {"program": "our DFT code", "charge": 0, "energy_eV": 0.61, "by_charge_with_fermi_level_at_valence_band_top_eV": {"+2": -0.27, "+1": -0.03, "0": 0.61, "−1": 4.36}}, "rev-vdW-DF2": {"program": "VASP, shifted towards our DFT code", "charge": 0, "energy_eV": 1.84}, "agreement": {"on_the_sign": "they agree", "spread_eV": 1.23, "spread_as_percent_of_the_mean_size": 99}}, "explaining_quantities": {"about": "These are for the first supercell, and the charges that came out stable, except those whose energy is only an estimate. Each functional relaxes from the last one's structure, and stops once it's predicted to gain under 8 meV more (16 in r²SCAN, after its first step), so distances may be a few hundredths of an Å off its own minimum, or still the last one's. One k-point can split bonds that should be equal, by as much as 6% for a soft centre in a narrow gap, and so a splitting of that size doesn't show a real distortion. A guest's move off its site may be false too. Orbitals are Kohn–Sham ones at the supercell's one k-point, which misses the band edges, and count from that functional's own valence-band top with no correction for the cell's charge, so they aren't transition levels. The nearest atoms needn't all be bonded.", "host_band_edges_on_r²SCAN's_structure_with_the_mean_potentials_aligned": {"r²SCAN": {"valence_band_top_eV": 0.0, "conduction_band_bottom_eV": 3.0}, "HSE06": {"valence_band_top_eV": -0.86, "conduction_band_bottom_eV": 3.34}}, "host_static_permittivity_in_r²SCAN_principal_values": [10.1, 10.5, 12.4], "r²SCAN": {"moments_and_shares": "within VASP's atomic spheres", "nearest_atoms_of_the_replaced_atom_Å": {"O": [1.94, 1.95, 1.95, 2.01, 2.07, 2.07]}, "by_charge": {"+2": {"nearest_atoms_Å": {"O": [1.82, 1.82, 1.85, 1.92, 1.96, 1.97]}, "guest_off_its_site_Å": 0.02, "largest_move_of_a_host_atom_Å": 0.15, "the_cell's_moment_μB": 3, "moment_on_the_guest_μB": 2.52, "highest_filled_orbital": {"eV": -0.1, "percent_on_the_guest": 0}, "lowest_empty_orbital": {"eV": 0.6, "percent_on_the_guest": 80}}, "+1": {"is_settled": false, "nearest_atoms_Å": {"O": [1.85, 1.87, 1.88, 1.91, 1.99, 1.99]}, "guest_off_its_site_Å": 0.05, "largest_move_of_a_host_atom_Å": 0.11, "the_cell's_moment_μB": 2, "moment_on_the_guest_μB": 1.83, "highest_filled_orbital": {"eV": 0.4, "percent_on_the_guest": 79}, "lowest_empty_orbital": {"eV": 1.49, "percent_on_the_guest": 84}}, "0": {"nearest_atoms_Å": {"O": [1.95, 1.95, 1.95, 2.06, 2.14, 2.14]}, "guest_off_its_site_Å": 0.05, "largest_move_of_a_host_atom_Å": 0.04, "the_cell's_moment_μB": 5, "moment_on_the_guest_μB": 4.14, "highest_filled_orbital": {"eV": 0.4, "percent_on_the_guest": 36}, "lowest_empty_orbital": {"eV": 2.51, "percent_on_the_guest": 91}}, "-1": {"nearest_atoms_Å": {"O": [1.98, 2.05, 2.05, 2.09, 2.19, 2.2]}, "guest_off_its_site_Å": 0.03, "largest_move_of_a_host_atom_Å": 0.13, "the_cell's_moment_μB": 4, "moment_on_the_guest_μB": 3.62, "highest_filled_orbital": {"eV": 3.69, "percent_on_the_guest": 94}, "lowest_empty_orbital": {"eV": 3.98, "percent_on_the_guest": 1}}}}, "HSE06": {"moments_and_shares": "Hirshfeld's and Voronoi's, in our DFT code", "nearest_atoms_of_the_replaced_atom_Å": {"O": [1.94, 1.94, 1.94, 2.01, 2.08, 2.08]}, "by_charge": {"+2": {"nearest_atoms_Å": {"O": [1.81, 1.81, 1.84, 1.91, 1.96, 1.96]}, "guest_off_its_site_Å": 0.02, "largest_move_of_a_host_atom_Å": 0.16, "the_cell's_moment_μB": 3, "moment_on_the_guest_μB": 2.86, "highest_filled_orbital": {"eV": -0.12, "percent_on_the_guest": 0}, "lowest_empty_orbital": {"eV": 1.79, "percent_on_the_guest": 36}}, "+1": {"nearest_atoms_Å": {"O": [1.84, 1.87, 1.87, 1.89, 1.98, 1.98]}, "guest_off_its_site_Å": 0.05, "largest_move_of_a_host_atom_Å": 0.12, "the_cell's_moment_μB": 2, "moment_on_the_guest_μB": 1.96, "highest_filled_orbital": {"eV": -0.07, "percent_on_the_guest": 0}, "lowest_empty_orbital": {"eV": 3.09, "percent_on_the_guest": 51}}, "0": {"nearest_atoms_Å": {"O": [1.95, 1.95, 1.95, 2.06, 2.13, 2.13]}, "guest_off_its_site_Å": 0.04, "largest_move_of_a_host_atom_Å": 0.03, "the_cell's_moment_μB": 5, "moment_on_the_guest_μB": 4.24, "highest_filled_orbital": {"eV": 0.13, "percent_on_the_guest": 16}, "lowest_empty_orbital": {"eV": 4.4, "percent_on_the_guest": 86}}, "-1": {"nearest_atoms_Å": {"O": [2.0, 2.07, 2.07, 2.1, 2.21, 2.22]}, "guest_off_its_site_Å": 0.02, "largest_move_of_a_host_atom_Å": 0.15, "the_cell's_moment_μB": 4, "moment_on_the_guest_μB": 3.62, "highest_filled_orbital": {"eV": 3.07, "percent_on_the_guest": 89}, "lowest_empty_orbital": {"eV": 5.2, "percent_on_the_guest": 0}}}}, "DD-RSH-CAM": {"moments_and_shares": "Hirshfeld's and Voronoi's, in our DFT code", "nearest_atoms_of_the_replaced_atom_Å": {"O": [1.94, 1.94, 1.94, 2.01, 2.08, 2.08]}, "by_charge": {"+3": {"is_settled": false, "nearest_atoms_Å": {"O": [1.91, 1.96, 1.98, 1.98, 2.14, 2.14]}, "guest_off_its_site_Å": 0.2, "largest_move_of_a_host_atom_Å": 0.25, "the_cell's_moment_μB": 8, "moment_on_the_guest_μB": 4.44, "highest_filled_orbital": {"eV": -0.02, "percent_on_the_guest": 0}, "lowest_empty_orbital": {"eV": 4.0, "percent_on_the_guest": 2}}, "+2": {"nearest_atoms_Å": {"O": [1.92, 1.97, 1.98, 1.98, 2.14, 2.14]}, "guest_off_its_site_Å": 0.22, "largest_move_of_a_host_atom_Å": 0.24, "the_cell's_moment_μB": 7, "moment_on_the_guest_μB": 4.44, "highest_filled_orbital": {"eV": -0.13, "percent_on_the_guest": 0}, "lowest_empty_orbital": {"eV": 3.86, "percent_on_the_guest": 3}}, "0": {"nearest_atoms_Å": {"O": [1.95, 1.95, 1.96, 2.05, 2.12, 2.12]}, "guest_off_its_site_Å": 0.02, "largest_move_of_a_host_atom_Å": 0.04, "the_cell's_moment_μB": 5, "moment_on_the_guest_μB": 4.43, "highest_filled_orbital": {"eV": 0.0, "percent_on_the_guest": 0}, "lowest_empty_orbital": {"eV": 6.68, "percent_on_the_guest": 1}}, "-1": {"nearest_atoms_Å": {"O": [2.02, 2.08, 2.09, 2.11, 2.22, 2.23]}, "guest_off_its_site_Å": 0.01, "largest_move_of_a_host_atom_Å": 0.17, "the_cell's_moment_μB": 4, "moment_on_the_guest_μB": 3.71, "highest_filled_orbital": {"eV": 2.68, "percent_on_the_guest": 89}, "lowest_empty_orbital": {"eV": 6.75, "percent_on_the_guest": 1}}}}}, "structure": {"host": {"relaxed_in": "r²SCAN", "relaxed_by": "our DFT code", "cell": {"a": 12.256, "b": 3.04, "c": 5.809, "beta": 103.81}, "sites": [["Ga", "4i", 0.0905, 0, 0.2948], ["Ga", "4i", 0.3413, 0, 0.1856], ["O", "4i", 0.1642, 0, 0.6091], ["O", "4i", 0.1733, 0, 0.0635], ["O", "4i", 0.4963, 0, 0.7562]], "starting_structure": "a measured one from the Crystallography Open Database"}, "defect_in_r²SCAN": {"supercell_vectors_Å": [[7.517, 1.52, -5.638], [-6.128, 7.599, -0.002], [4.74, 7.599, 5.643]], "the_16_nearest_atoms_from_the_guest_by_charge_Å": {"+2": [["O", -0.31, -1.39, 1.12], ["O", -0.31, 1.39, 1.13], ["O", 1.82, 0.0, 0.32], ["O", -1.82, 0.0, -0.6], ["O", 0.16, 1.43, -1.33], ["O", 0.17, -1.43, -1.34], ["Ga", -0.01, -3.09, -0.02], ["Ga", -0.01, 3.09, 0.0], ["Ga", -1.75, 1.54, -2.09], ["Ga", -1.75, -1.54, -2.1], ["Ga", -3.26, 0.0, 0.67], ["Ga", 2.89, 1.54, 0.63], ["Ga", 2.9, -1.54, 0.63], ["Ga", 0.11, -1.5, 2.99], ["Ga", 0.11, 1.5, 3.0], ["O", 1.12, 0.0, 3.22]], "+1, not settled": [["O", 1.82, 0.0, 0.34], ["O", -0.32, 1.44, 1.16], ["O", -0.32, -1.44, 1.16], ["O", -1.82, 0.0, -0.58], ["O", 0.16, 1.48, -1.32], ["O", 0.16, -1.48, -1.32], ["Ga", -0.01, 3.05, 0.04], ["Ga", -0.02, -3.05, 0.03], ["Ga", -1.73, 1.53, -2.05], ["Ga", -1.74, -1.53, -2.06], ["Ga", -3.23, 0.0, 0.69], ["Ga", 2.87, -1.53, 0.66], ["Ga", 2.87, 1.53, 0.66], ["Ga", 0.09, 1.5, 2.99], ["Ga", 0.1, -1.5, 2.99], ["Ga", 1.49, 1.51, -2.67]], "0": [["O", -0.37, -1.54, 1.13], ["O", -0.37, 1.54, 1.13], ["O", 1.93, 0.0, 0.29], ["O", -1.92, 0.0, -0.76], ["O", 0.16, -1.55, -1.46], ["O", 0.16, 1.55, -1.46], ["Ga", 0.0, -3.05, -0.06], ["Ga", 0.0, 3.05, -0.06], ["Ga", -1.72, 1.52, -2.13], ["Ga", -1.72, -1.52, -2.14], ["Ga", -3.23, 0.0, 0.56], ["Ga", 0.12, -1.53, 2.9], ["Ga", 0.12, 1.53, 2.9], ["Ga", 2.92, 1.53, 0.57], ["Ga", 2.92, -1.52, 0.58], ["O", 1.11, 0.0, 3.17]], "-1": [["O", 1.96, 0.0, 0.32], ["O", -0.43, 1.63, 1.17], ["O", -0.42, -1.63, 1.17], ["O", -1.94, 0.0, -0.77], ["O", 0.16, -1.63, -1.46], ["O", 0.16, 1.64, -1.46], ["Ga", 0.0, -3.04, -0.02], ["Ga", 0.0, 3.04, -0.03], ["Ga", -1.7, -1.52, -2.1], ["Ga", -1.7, 1.52, -2.11], ["Ga", -3.2, 0.0, 0.59], ["Ga", 0.1, 1.52, 2.89], ["Ga", 0.1, -1.53, 2.9], ["Ga", 2.92, -1.52, 0.6], ["Ga", 2.91, 1.53, 0.6], ["O", 1.1, 0.0, 3.19]]}}}, "notes": {"on all the methods": ["Charges from +3 to −1 were calculated, in a supercell of 80 atoms whose images lie 9.5 Å apart. There, at one mean-value k-point, away from Γ, VASP relaxed 130 defect structures with PBEsol, and then, with r²SCAN, the best at each charge that the defect held. A relaxation stops, often at its first step in the second functional, once it is predicted to gain under 4 meV more in the first or 8 meV in the second (16 after its first step), and that gain is counted. One that runs out of steps may have up to 50 meV left. The size correction (after Kumagai and Oba) uses a static permittivity of 10.1 to 12.5 by axis. Of the structures in PBEsol, 16 began from random distortions on the reported site, at charges of +2, +1, 0 and −1. Where PBEsol left other forms near the best there, the lowest few were relaxed in r²SCAN too. That stage found no clearly lower state that is counted. Each of two sites of Ga had its own search through the charges. The numbers here are for the site Ga2, on which the defect costs least in r²SCAN, to within 0.05 eV, at a charge of 0.", "The levels on the other site are only for information, and are from r²SCAN's energies in the first supercell, counted from HSE06's valence-band top. On Ga1 it costs 0.08 eV more in mid-gap, and has (+3/+2) at 0.16 eV; (+2/+1) at 0.51 eV; (+1/0) at 1.18 eV; (0/−1) at 4.15 eV.", "Only the nearest neighbours are listed, so longer bonds may be left out.", "An element's sites are numbered in the order in which the structure lists them.", "Every value leaves out spin–orbit coupling, which in r²SCAN hardly changes the host's gap.", "The host was relaxed with its symmetry kept. On a coarser k-mesh that both codes took, VASP's gap with the supercell's PAW files differs from our DFT code's in HSE06 by −0.022 eV (−0.5%), and in DD-RSH-CAM by −0.020 eV (−0.4%).", "DD-RSH-CAM's share of exact exchange comes from the electronic permittivity in r²SCAN, and wasn't made self-consistent. Fitted to the screening in the random-phase approximation on r²SCAN's bands, its inverse range is 1.48 Å⁻¹.", "The search can still miss a lower structure. In 91 settled defects of a random sample, twelve further random starting structures at each charge that they held lowered the least energy at some Fermi level by over 0.1 eV in 11, in r²SCAN's first supercell. The median of those falls was 0.4 eV (17% of the gap), and the largest 1.9 eV. Counting unstable charges too, 27 of 424 states fell by over 0.1 eV. This record's values include no such further random structures.", "To scale any error here, 0.1 eV is 2.4% of this crystal's gap in HSE06. The tests and other runs of ours that the methods' notes cite mostly used earlier builds of the programs."], "on r²SCAN": ["At a charge of +3, HSE06's search found another spin lower, by up to 2.51 eV. That may not have been run or counted in r²SCAN, so its energy there may be too high, and a level wrong or missing.", "Aligned by the mean electrostatic potential, HSE06's valence-band top lies 0.86 eV below r²SCAN's, and its conduction-band bottom 0.34 eV above r²SCAN's, whose gap is 3.00 eV with the supercell's settings. Unless it is said below, a deep level stays put while those edges move, so its depth changes by that edge's shift.", "With r²SCAN, VASP also relaxed the states that are stable or nearly so in a larger supercell, of 160 atoms whose images lie 12.2 Å apart, and corrected them likewise. That changed their energies by −0.03 eV at +2, −0.03 eV at +1, 0.00 eV at 0 and −0.02 eV at −1. The results include those changes, while the structures and the relaxation that follows a capture are the first cell's. Any other charge takes the change of the nearest one that was repeated. Counting from the valence-band top, the first cell alone gave (+2/+1) at 0.81 eV; (+1/0) at 1.34 eV; (0/−1) at 4.02 eV.", "At a charge of −1, with four unpaired electrons and 92% of the atoms' spin on one Fe, it has 6 O at 1.98 to 2.20 Å, where Ga had 6 O at 1.94 to 2.08 Å. At a charge of 0, with five unpaired electrons and 85% of the atoms' spin on one Fe, it has 6 O at 1.95 to 2.14 Å, where Ga had 6 O at 1.94 to 2.08 Å. At a charge of +1, with two unpaired electrons and 89% of the atoms' spin on one Fe, it has 6 O at 1.85 to 1.99 Å, where Ga had 6 O at 1.94 to 2.08 Å. At a charge of +2, with three unpaired electrons and 82% of the atoms' spin on one Fe, it has 6 O at 1.82 to 1.97 Å, where Ga had 6 O at 1.94 to 2.08 Å.", "At a charge of +2 the defect can capture an electron from the conduction-band bottom, which frees 3.38 eV. The atoms then move, by 1.0 amu^½ Å in mass-weighted distance, and give 0.61 eV to phonons, so the emission peaks at 2.76 eV. Of that relaxation, 0.34 eV is the correction for the cell's size, mostly for the ions' polarisation beyond it. The motion and its forces are only those within the cell. By the forces that set off that motion, the phonons' mean energy is 70 meV, and so the Huang–Rhys factor is 8.7. That makes the band 0.49 eV wide at half its height in the cold, and 0.52 eV at 300 K. The two states' parabolas cross 3.1 eV up, which is the classical barrier to capture without light. Any error in HSE06's gap passes into these energies. Stiff modes rule the phonons' mean energy, so the Huang–Rhys factor is a lower bound. This isn't the light of a transition within Fe's own d or f shells, which wasn't calculated. In our tests of an earlier version of this method in GaN, emission peaks were 0.15 to 0.9 eV too low, or 4 to 26% of its gap.", "At a charge of +3 at least one starting structure didn't settle, or moved atoms too far out for this cell, and is left out. Where Fe has a partly filled d or f shell, its levels are less sure, since r²SCAN misplaces such a shell. The spin isn't settled, since in the first supercell, with four unpaired electrons the charge of +1 lies only about 0.10 eV higher than with two. The search stops at a charge of −1, though the defect may have room for more electrons. So a level may be missing, and the formation energy too high where the Fermi level is high. Runs beyond it were made, but some didn't settle or moved atoms too far out for this cell.", "No formation energy is given at a charge of +3, where the spin that lay lowest in PBEsol had some of its charge in a band, so that the one that was kept may be an excited state.", "O₂ is taken as no richer than at 1000 K and 1 bar, and all else is at 0 K. With the Fermi level less than 1.08 eV above the valence-band top its energy is below zero, so it would form until it had pushed the Fermi level back.", "The level (+2/+1) lies inside r²SCAN's own valence band, and would leave the gap if it moved with that edge to HSE06's. The level (0/−1) lies inside r²SCAN's own conduction band, and would leave the gap if it moved with that edge to HSE06's. By this method, the last hole at a charge of +2 is bound hardly more deeply, if at all, than one that traps itself in the perfect crystal, which gains 0.68 eV with its self-interaction avoided. So it may belong or pass to the host, and that charge may not be stable. HSE06 often makes so wide a gap too narrow, by a few tenths of an eV or, in the widest, by over 2 eV, so levels may lie further from one edge or both than is given, and one just inside the true gap may be missed. The edges' error also passes into the formation energies of charged states, and of those with a shallow or localised carrier.", "The chemical potentials rest on energies at 0 K in r²SCAN, by our DFT code, of the elements, the host and any competing phases, each relaxed within its symmetry and searched for lower magnetic states in small cells. Those phases were picked from lists of known and predicted crystals by earlier calculations and learned potentials' estimates, so one may have been missed. Unmeasured cells that seem to be only the host with a little of the guest weren't counted.", "The formation energy depends only on the difference between the two chemical potentials, and other pairs may give the same."], "on HSE06": ["Our DFT code then relaxed the perfect cell and ten of the defect's structures in HSE06, on the same lattice. The perfect cell's atoms moved by up to 0.02 Å, which gained 0.03 eV, and the defect's structures were given the same moves beforehand. The valence-band top and the gap of 4.21 eV are HSE06's by our DFT code for the crystal's own cell, whose atoms were relaxed likewise, but on a k-mesh and with its symmetry kept. That widened the gap by 0.01 eV.", "At each structure's end our DFT code searched for a lower electronic state, with the net spin free. The atoms were held in that search, so it can miss a state that is lower only once they have moved. At a charge of +3 the state that counts is that search's, with two unpaired electrons, and lies 2.51 eV below the state with no net spin from which the search began, which is part of its gain on relaxing.", "At a charge of +3 the defect was also relaxed from the structure and spin that it has in DD-RSH-CAM, which gave no clearly lower state that it holds tightly. At a charge of +2 the defect was also relaxed from the structure and spin that it has in DD-RSH-CAM, which gave no clearly lower state that it holds tightly. At a charge of +1 the defect was also relaxed from the structure and spin that it has in DD-RSH-CAM, which gave no clearly lower state that it holds tightly.", "With r²SCAN, VASP also relaxed the states that are stable or nearly so in a larger supercell, of 160 atoms whose images lie 12.2 Å apart, and corrected them likewise. That changed their energies by −0.03 eV at +2, −0.03 eV at +1, 0.00 eV at 0 and −0.02 eV at −1. HSE06 wasn't run in that cell, and its energies at those charges are given the same changes. Any other charge takes the change of the nearest one that was repeated.", "As the Fermi level rises through the gap, the defect's charge goes from +2 to +1, then 0, then −1. (+2/+1) lies 0.24 eV above the valence-band top and 3.96 eV below the conduction-band bottom. (+1/0) lies 0.64 eV above the valence-band top and 3.57 eV below the conduction-band bottom. (0/−1) lies 3.75 eV above the valence-band top and 0.45 eV below the conduction-band bottom.", "Counting from the valence-band top, the study from r²SCAN's energies, in HSE06's gap of 4.20 eV on r²SCAN's structure, has (+2/+1) at 0.82 eV; (+1/0) at 1.37 eV; (0/−1) at 4.00 eV.", "At a charge of −1, with four unpaired electrons and 91% of the atoms' spin on one Fe, it has 6 O at 2.00 to 2.22 Å, where Ga had 6 O at 1.94 to 2.08 Å. At a charge of 0, with five unpaired electrons and 85% of the atoms' spin on one Fe, it has 6 O at 1.95 to 2.13 Å, where Ga had 6 O at 1.94 to 2.08 Å. At a charge of +1, with two unpaired electrons and 92% of the atoms' spin on one Fe, it has 6 O at 1.84 to 1.98 Å, where Ga had 6 O at 1.94 to 2.08 Å. At a charge of +2, with three unpaired electrons and 86% of the atoms' spin on one Fe, it has 6 O at 1.81 to 1.96 Å, where Ga had 6 O at 1.94 to 2.08 Å.", "The defect's own relaxation in HSE06 gained 2.63 eV at +3, 0.03 eV at +2, 0.02 eV at +1, 0.01 eV at 0 and 0.02 eV at −1.", "At a charge of −1 the defect can capture a hole from the valence-band top, which frees 3.75 eV. The atoms then move, by 1.3 amu^½ Å in mass-weighted distance, and give 0.97 eV to phonons, so the emission peaks at 2.79 eV. Of that relaxation, 0.38 eV is the correction for the cell's size, mostly for the ions' polarisation beyond it. The motion and its forces are only those within the cell. By the forces that set off that motion, the phonons' mean energy is 71 meV, and so the Huang–Rhys factor is 14. That makes the band 0.62 eV wide at half its height in the cold, and 0.66 eV at 300 K. The two states' parabolas cross 2.0 eV up, which is the classical barrier to capture without light. Any error in HSE06's gap passes into these energies. Stiff modes rule the phonons' mean energy, so the Huang–Rhys factor is a lower bound. This isn't the light of a transition within Fe's own d or f shells, which wasn't calculated. This hybrid's light, as it's calculated here, wasn't checked against measurement.", "At a charge of +3 at least one starting structure didn't settle, or moved atoms too far out for this cell, and is left out. Where Fe has a partly filled d or f shell, its levels are less sure, since its starting structures and spins come from semilocal functionals, and a hybrid too can misplace such a shell. That near the valence-band top, and at so high a charge, (+2/+1) may not lie in the gap at all, given the error of the correction for the cell's size. The search stops at a charge of −1, though the defect may have room for more electrons. So a level may be missing where the Fermi level is high. Runs beyond it were made, but some didn't settle or moved atoms too far out for this cell.", "In the study in r²SCAN, the last hole at a charge of +2 is bound hardly more deeply, if at all, than one that traps itself in the perfect crystal, which gains 0.68 eV with its self-interaction avoided. So it may belong or pass to the host, and that charge may not be stable. HSE06 often makes so wide a gap too narrow, by a few tenths of an eV or, in the widest, by over 2 eV, so levels may lie further from one edge or both than is given, and one just inside the true gap may be missed."], "on DD-RSH-CAM": ["Our DFT code then relaxed the perfect cell and ten of the defect's structures in DD-RSH-CAM, on the same lattice. The perfect cell's atoms moved by up to 0.06 Å, which gained 0.18 eV, and the defect's structures were given the same moves beforehand. The valence-band top and the gap of 5.72 eV are DD-RSH-CAM's by our DFT code for the crystal's own cell, whose atoms were relaxed likewise, but on a k-mesh and with its symmetry kept. That widened the gap by 0.04 eV. DD-RSH-CAM's share of exact exchange falls from 100% at short range to 26% at long range, which is the inverse of the crystal's electronic permittivity, and is half way between at 0.3 Å.", "At a charge of +3 the last holes include some on the host's atoms, up to 6.0 Å from the guest. Their level of 1.26 eV is hardly deeper, if at all, than that of a hole in the perfect crystal, which we estimate at 1.39 eV. So that charge isn't counted. Whether a charge more positive than +2 is stable isn't known.", "At each structure's end our DFT code searched for a lower electronic state, with the net spin free. The atoms were held in that search, so it can miss a state that is lower only once they have moved. At a charge of +3 the state that counts is that search's, with eight unpaired electrons, and lies 0.09 eV below the state with two unpaired electrons from which the search began, which is part of its gain on relaxing. At a charge of +2 the state that counts is that search's, with seven unpaired electrons, and lies 0.09 eV below the state with three unpaired electrons from which the search began, which is part of its gain on relaxing. At a charge of +1 the state that counts is that search's, with four unpaired electrons, and lies 1.53 eV below the state with two unpaired electrons from which the search began, which is part of its gain on relaxing.", "At a charge of +3 the defect was also relaxed from the structure and spin that it has in HSE06, which gave the state that counts, whose gain on relaxing is from there. At a charge of +2 the defect was also relaxed from the structure and spin that it has in HSE06, which gave no clearly lower state that it holds tightly. At a charge of +1 the defect was also relaxed from the structure and spin that it has in HSE06, which gave no clearly lower state that it holds tightly.", "With r²SCAN, VASP also relaxed the states that are stable or nearly so in a larger supercell, of 160 atoms whose images lie 12.2 Å apart, and corrected them likewise. That changed their energies by −0.03 eV at +2, −0.03 eV at +1, 0.00 eV at 0 and −0.02 eV at −1. DD-RSH-CAM wasn't run in that cell, and its energies at those charges are given the same changes. Any other charge takes the change of the nearest one that was repeated.", "As the Fermi level rises through the gap, the defect's charge seems to go from +3 to +2, then 0, then −1. (+3/+2) isn't settled, and came out 1.26 eV above the valence-band top and 4.46 eV below the conduction-band bottom. (+2/0) lies 1.30 eV above the valence-band top and 4.42 eV below the conduction-band bottom. It takes more than one electron at once (negative U), and there the charge +1 lies 0.30 eV higher. (0/−1) lies 5.22 eV above the valence-band top and 0.50 eV below the conduction-band bottom.", "Counting from the valence-band top, the study from r²SCAN's energies, in HSE06's gap of 4.2 eV, has (+2/+1) at 0.82 eV; (+1/0) at 1.37 eV; (0/−1) at 4.00 eV. That puts (+2/+1) 3.38 eV, (+1/0) 2.83 eV and (0/−1) 0.19 eV below HSE06's conduction-band bottom.", "At a charge of −1, with four unpaired electrons and 93% of the atoms' spin on one Fe, it has 6 O at 2.02 to 2.23 Å, where Ga had 6 O at 1.93 to 2.08 Å. At a charge of 0, with five unpaired electrons and 89% of the atoms' spin on one Fe, it has 6 O at 1.95 to 2.12 Å, where Ga had 6 O at 1.93 to 2.08 Å. At a charge of +2, with seven unpaired electrons and 63% of the atoms' spin on one Fe, it has 6 O at 1.92 to 2.14 Å, where Ga had 6 O at 1.93 to 2.08 Å. At a charge of +3, with eight unpaired electrons and 55% of the atoms' spin on one Fe, it has 6 O at 1.91 to 2.14 Å, where Ga had 6 O at 1.93 to 2.08 Å.", "The defect's own relaxation in DD-RSH-CAM gained 1.90 eV at +3, 1.81 eV at +2, 1.56 eV at +1, 0.02 eV at 0 and 0.06 eV at −1.", "The following capture's numbers are only for information, and aren't settled, since one of its two states isn't counted as stable. At a charge of +3 the defect can capture an electron from the conduction-band bottom, which frees 4.46 eV. The atoms then move, by 3.1 amu^½ Å in mass-weighted distance, and give 1.25 eV to phonons, so the emission peaks at 3.21 eV. Of that relaxation, 0.04 eV is the correction for the cell's size, mostly for the ions' polarisation beyond it. The motion and its forces are only those within the cell. By the forces that set off that motion, the phonons' mean energy is 51 meV, and so the Huang–Rhys factor is 25. That makes the band 0.59 eV wide at half its height in the cold, and 0.68 eV at 300 K. The two states' parabolas cross 2.1 eV up, which is the classical barrier to capture without light. Any error in DD-RSH-CAM's gap passes into these energies.", "At a charge of +3 at least one starting structure didn't settle, or moved atoms too far out for this cell, and is left out. Where Fe has a partly filled d or f shell, its levels are less sure, since its starting structures and spins come from semilocal functionals, and a hybrid too can misplace such a shell. The search stops at a charge of −1, though the defect may have room for more electrons. So a level may be missing where the Fermi level is high. Runs beyond it were made, but some didn't settle or moved atoms too far out for this cell.", "In our tests on oxides of Zn, Cd or main-group metals, DD-RSH-CAM's gap was usually wider than the measured one, in nine of them by 0.7 eV on average. So this gap may be too wide, and levels may lie nearer one edge or both than is given.", "The search can miss holes that are trapped on separate anions, and the hybrid was given a further start for them only where its notes say so, on one choice of atoms. So a state with several holes may lie lower than any here, by some tenths of an eV or more, which would move or add levels on the valence band's side.", "No charge more positive than +3 was calculated, though it may reach one, so a level may be missing, and the formation energy too high."]}, "run_times": ["HSE06 single point, with a search for lower states, in our DFT code (80 atoms): 228 s on 8 vCPUs (AMD EPYC).", "HSE06 relaxation, with a search for lower states, in our DFT code (80 atoms): 163 s on 8 vCPUs (AMD EPYC).", "HSE06 band edges of the host in our DFT code (10 atoms): 18 s on 16 vCPUs (AMD EPYC).", "HSE06 relaxation of the host's own cell in our DFT code (10 atoms): 97 s on 8 vCPUs (Intel Xeon).", "HSE06 band edges of the host in our DFT code (10 atoms): 29 s on 8 vCPUs (AMD EPYC).", "HSE06 relaxation, with a search for lower states, in our DFT code, 5 runs (80 atoms): 23 to 70 s each on one H100.", "HSE06 relaxation, with a search for lower states, in our DFT code, 5 runs (80 atoms): 20 to 44 s each on one H200.", "DD-RSH-CAM single point, with a search for lower states, in our DFT code (80 atoms): 378 s on 8 vCPUs (AMD EPYC).", "DD-RSH-CAM relaxation, with a search for lower states, in our DFT code (80 atoms): 300 s on 8 vCPUs (AMD EPYC).", "DD-RSH-CAM band edges of the host in our DFT code (10 atoms): 24 s on 16 vCPUs (AMD EPYC).", "DD-RSH-CAM relaxation of the host's own cell in our DFT code (10 atoms): 240 s on 8 vCPUs (Intel Xeon).", "DD-RSH-CAM band edges of the host in our DFT code (10 atoms): 210 s on 8 vCPUs (Intel Xeon).", "DD-RSH-CAM relaxation, with a search for lower states, in our DFT code, 8 runs (80 atoms): 18 to 144 s each on one H100.", "DD-RSH-CAM relaxation, with a search for lower states, in our DFT code, 3 runs (80 atoms): 37 to 108 s each on one H200.", "HSE06 single point, with a search for lower states, in our DFT code (80 atoms): 18 s on one H200.", "DD-RSH-CAM single point, with a search for lower states, in our DFT code (80 atoms): 45 s on one H200.", "HSE06 single point of a reference in our DFT code, 2 runs (1 to 4 atoms): 37 to 72 s each on 8 vCPUs (AMD EPYC).", "r²SCAN single point, with a search for lower states, in our DFT code, 5 runs (80 atoms): 55 to 138 s each on 8 vCPUs (AMD EPYC).", "r²SCAN single point of a reference in our DFT code, 2 runs (1 to 4 atoms): 4 to 8 s each on 8 vCPUs (AMD EPYC)."]}